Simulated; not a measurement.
{"formula": "Y6Pt2In", "space_group": "Immm", "property": "orbital make-up of the electronic states", "method": {"name": "r²SCAN, with Löwdin's projections of the states", "program": "our DFT code", "known_error": "In our tests on 61 crystals, our DFT code and VASP agreed within 0.05 eV on a centre and 1 point on a share nine times in ten, but another choice of orbitals often changes a share by 10 to 60% of itself, and typically moves a centre by 0.1 eV, or by 0.3 for an early metal's d and 0.7 for a metal's p."}, "notes": ["Our DFT code projects the states on free atoms' orbitals, made orthogonal by Löwdin's method, and our own script averages over energy, so counts and shares are approximate.", "A shell's centre is the mean energy of the middle 80% of its filled states, over all its element's atoms, and its marks are the means around their 10% and 90% points. Its count includes its share of the bonds, so a formally empty shell has one too.", "Energies are from the Fermi level, and states are counted down to −12 eV, or −17 for Y 4d, In 5s and In 5p. A shell may have gaps between its marks, so its centre is a mean and needn't be a level. Weight in a distant band can pull a mark far out, and the centre too.", "Densities of states are of both spins, and are converged to about 5%, except beside narrow peaks and in dips. Those at the Fermi level are averaged over about 0.1 eV, so beside a steep edge they take in its tail.", "The rest of the states lies in shells that aren't named, such as most elements' outer s, or in no orbital, as between the atoms. Most metals' empty p shells aren't projected on, so their neighbours' counts and shares take in part of that weight.", "The d shell of Y is wide enough to take in part of the neighbours' states, so its weight in the filled states and at the Fermi level can be too high.", "These states are calculated without spin–orbit coupling, which would split In 5p and Pt 5d."], "structure": {"cell": {"a": 9.469, "b": 9.792, "c": 10.465}, "sites": [["Y", "8l", 0, 0.2988, 0.2341], ["Y", "8m", 0.1963, 0, 0.1688], ["Y", "8n", 0.2933, 0.3187, 0], ["Pt", "4g", 0, 0.1603, 0], ["Pt", "4i", 0, 0, 0.364], ["In", "2b", 0, 0.5, 0.5], ["In", "2d", 0.5, 0, 0.5]], "relaxed_in": "r²SCAN", "starting_structure": "a calculated one from the Alexandria database"}, "values": {"filled_shells": {"Y 4d": {"electrons_per_atom": 2.0, "centre_eV": -1.73, "lower_mark_eV": -4.5, "upper_mark_eV": -0.2}, "Pt 5d": {"electrons_per_atom": 8.9, "centre_eV": -3.81, "lower_mark_eV": -4.5, "upper_mark_eV": -2.8}, "In 5s": {"electrons_per_atom": 1.2, "centre_eV": -5.73, "lower_mark_eV": -6.6, "upper_mark_eV": -3.1}, "In 5p": {"electrons_per_atom": 2.6, "centre_eV": -1.76, "lower_mark_eV": -3.6, "upper_mark_eV": -0.6}}, "states_at_the_fermi_level_per_eV_per_atom": 0.74, "mean_states_per_eV_per_atom_in_ranges_from_the_fermi_level": {"−1.5 to 0 eV": 0.74, "−0.3 to 0 eV": 0.91, "0 to 0.3 eV": 0.72, "0 to 1.5 eV": 1.09}, "shares_at_the_fermi_level_percent": {"Y 4d": 75, "In 5p": 4, "Pt 5d": 3, "the rest": 18}, "states_at_the_fermi_level_per_eV_per_atom_of_its_element": {"Y 4d": 0.83, "Pt 5d": 0.099, "In 5s": 0.024, "In 5p": 0.25}}, "ground_state": {"method": "r²SCAN", "program": "our DFT code", "energy_above_hull_meV_per_atom": 22, "magnetic_order": "none"}, "notes_on_the_results": {"notes": ["Within 1.5 eV of the Fermi level the density of states, per eV and atom and averaged over about 0.1 eV, is highest (1.67) at +1.05 eV. Within 1.5 eV of the Fermi level it is lowest (0.41) at the lower end of that range."]}, "run_times": {"this_property": ["Our DFT code, r²SCAN single point with density of states (18 atoms, 5×5×5 k-mesh, 10×10×10 k-mesh for the density of states): 96 s on 16 vCPUs (Intel Xeon)."]}}